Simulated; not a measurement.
{"formula": "CdInSbTe", "space_group": "R3m", "property": "point defect", "of": {"defect": "Te vacancy"}, "method": {"name": "HSE06 supercell at one k-point, with the atoms held where r²SCAN+rVV10 left them after a search in PBEsol, and corrected for its size", "program": "VASP 6.6.1, with our DFT code for the band gap and the permittivities, and pydefect 0.10.1 for the correction", "known_error": "Seven anion vacancies' levels were 0.5 eV from measured ones on average."}, "notes": ["Only the nearest neighbours are listed, so longer bonds may be left out.", "The remaining notes are on the crystal's structure and ground state.", "The ground state's two gaps alone don't show whether spin–orbit coupling has inverted the bands.", "Without spin–orbit coupling, a narrow gap in r²SCAN+rVV10 of a compound of Sb, Te, Hg or Tl can be too wide as well as too narrow.", "With spin–orbit coupling a gap in r²SCAN+rVV10 is usually too narrow, unless the bands are inverted, so it needn't be nearer the real one than the gap without."], "caution": "Some of these results are doubtful; see the notes after them.", "structure": {"cell": {"a": 4.605, "c": 22.666}, "sites": [["Cd", "3a", 0, 0, 0], ["In", "3a", 0, 0, 0.4961], ["Sb", "3a", 0, 0, 0.123], ["Te", "3a", 0, 0, 0.6217]], "relaxed_in": "r²SCAN+rVV10", "starting_structure": "a calculated one, made by putting other elements into a structure from the Materials Project or the Crystallography Open Database and relaxing it with the learned potential PET-OMat"}, "values": {"host_band_gap_eV": 0.81, "stable_charges": [2, 0], "further_charges_may_be_stable": true, "transition_levels": [{"charges": "+2/0", "above_valence_band_eV": 0.52, "below_conduction_band_eV": 0.29}]}, "ground_state": {"method": "r²SCAN+rVV10", "program": "our DFT code", "energy_above_hull_meV_per_atom": 17, "magnetic_order": "none"}, "notes_on_the_results": {"notes": ["Charges from +2 to 0 were calculated, in a supercell of 48 atoms whose images lie 12.2 Å apart. There, at one mean-value k-point, away from Γ, VASP relaxed seven defect structures with PBEsol, and then, with r²SCAN+rVV10, the best at each charge that the defect held. A relaxation stops, often at its first step in the second functional, once it is predicted to gain under 4 meV more in the first or 8 meV in the second, and that gain is counted. One that runs out of steps may have up to 50 meV left. The size correction (after Kumagai and Oba) uses a static permittivity of 13.3 to 13.8 by axis. Across a direct gap of only 0.54 eV that permittivity may be too large, and so the correction too small.", "VASP then ran HSE06 on three of the defect's structures and on the perfect cell, with the atoms held. Those are the states that were stable in r²SCAN or might become so, and the hybrid hasn't tested any other charge. The valence-band top is the perfect cell's highest level, moved by r²SCAN's step from its k-point to the true top, and the gap of 0.8 eV is HSE06's by our DFT code. These values leave out spin–orbit coupling, which narrows the ground state's gap by 0.23 eV.", "As the Fermi level rises through the gap, the defect's charge goes from +2 to 0. (+2/0) lies 0.52 eV above the valence-band top and 0.29 eV below the conduction-band bottom. It takes more than one electron at once (negative U), and there the charge +1 lies 0.27 eV higher by a hydrogen-like estimate. No negative state was found to be stable in the gap.", "Counting from the valence-band top, the study from r²SCAN+rVV10's energies, in the same gap, has (+2/0) at 0.24 eV.", "At a charge of +2, its 3 nearest Cd (at first 2.85 Å away) move about 0.65 Å outwards, and its nearest In (at first 2.85 Å away) moves about 0.55 Å outwards. At a charge of 0, one In atom nearby moves 1.0 Å towards the site, and then has 3 Sb at 2.92 to 3.00 Å and 1 Cd at 2.98 Å.", "No run was made at a negative charge, since the search stops where PBEsol shows no level of the defect's own for more electrons, so such a state isn't ruled out."]}, "run_times": {"this_property": ["Our DFT code, r²SCAN single point, 2 runs (4 atoms): 4 s (64 k-points) and 8 s (256 k-points) on 4 vCPUs (Intel Xeon 6975P-C).", "Our DFT code, r²SCAN single point with band energies, 3 runs (4 atoms, 196 k-points): from 5 s (bands at 3 k-points) to 24 s (bands at 98 k-points) on 4 vCPUs, summing to 34 s.", "Our DFT code, HSE06 single point (4 atoms, 108 k-points): 27 s on 16 vCPUs (AMD EPYC).", "Our DFT code, r²SCAN DFPT Γ-point phonons, permittivity and Born charges with their ground state (4 atoms, 256 k-points, further k-points of its own for the field's response): 2.1 min on 4 vCPUs (Intel Xeon 6975P-C).", "pydefect, finite-size charge corrections, 9 runs: 2 s each on 4 vCPUs, summing to 18 s.", "Its runs, timed or not, include those on the perfect crystal, and the semilocal search for the defect's structures."]}}